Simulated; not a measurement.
{"formula": "HfZr2Pd2Cu2As4", "space_group": "Pm", "property": "orbital make-up of the electronic states", "method": {"name": "r²SCAN, with Löwdin's projections of the states", "program": "our DFT code", "known_error": "In our tests on 61 crystals, our DFT code and VASP agreed within 0.05 eV on a centre and 1 point on a share nine times in ten, but another choice of orbitals often changes a share by 10 to 60% of itself, and typically moves a centre by 0.1 eV, or by 0.3 for an early metal's d and 0.7 for a metal's p."}, "notes": ["Our DFT code projects the states on free atoms' orbitals, made orthogonal by Löwdin's method, and our own script averages over energy, so counts and shares are approximate.", "A shell's centre is the mean energy of the middle 80% of its filled states, over all its element's atoms, and its marks are the means around their 10% and 90% points. Its count includes its share of the bonds, so a formally empty shell has one too.", "Energies are from the Fermi level, and states are counted down to −12 eV, or −17 for Hf 5d, Zr 4d, As 4s and As 4p. A shell may have gaps between its marks, so its centre is a mean and needn't be a level. Weight in a distant band can pull a mark far out, and the centre too.", "Densities of states are of both spins, and are converged to about 5%, except beside narrow peaks and in dips. Those at the Fermi level are averaged over about 0.1 eV, so beside a steep edge they take in its tail.", "The rest of the states lies in shells that aren't named, such as most elements' outer s, or in no orbital, as between the atoms. Most metals' empty p shells aren't projected on, so their neighbours' counts and shares take in part of that weight.", "These states are calculated without spin–orbit coupling, which would split Hf 5d."], "values": {"filled_shells": {"Hf 5d": {"electrons_per_atom": 3.0, "centre_eV": -3.24, "lower_mark_eV": null, "upper_mark_eV": -0.6}, "Zr 4d": {"electrons_per_atom": 3.1, "centre_eV": -2.96, "lower_mark_eV": -7.7, "upper_mark_eV": -0.4}, "Pd 4d": {"electrons_per_atom": 9.2, "centre_eV": -3.75, "lower_mark_eV": -5.5, "upper_mark_eV": -1.8}, "Cu 3d": {"electrons_per_atom": 9.7, "centre_eV": -3.84, "lower_mark_eV": -5.1, "upper_mark_eV": -2.6}, "As 4s": {"electrons_per_atom": 1.6, "centre_eV": -12.18, "lower_mark_eV": -13.0, "upper_mark_eV": -7.6}, "As 4p": {"electrons_per_atom": 3.8, "centre_eV": -4.25, "lower_mark_eV": -6.5, "upper_mark_eV": -1.5}}, "states_at_the_fermi_level_per_eV_per_atom": 0.38, "mean_states_per_eV_per_atom_in_ranges_from_the_fermi_level": {"−1.5 to 0 eV": 0.39, "−0.3 to 0 eV": 0.42, "0 to 0.3 eV": 0.39, "0 to 1.5 eV": 0.5}, "shares_at_the_fermi_level_percent": {"Zr 4d": 40, "Hf 5d": 19, "As 4p": 15, "Pd 4d": 12, "Cu 3d": 5, "As 4s": 1, "the rest": 8}, "states_at_the_fermi_level_per_eV_per_atom_of_its_element": {"Hf 5d": 0.79, "Zr 4d": 0.85, "Pd 4d": 0.24, "Cu 3d": 0.097, "As 4s": 0.015, "As 4p": 0.16}}, "structure": {"cell": {"a": 6.553, "b": 3.88, "c": 7.633, "beta": 90.84}, "sites": [["Hf", "1a", 0, 0, 0], ["Zr", "1b", 0.0759, 0.5, 0.3538], ["Zr", "1b", 0.575, 0.5, 0.4914], ["Pd", "1a", 0.3851, 0, 0.2325], ["Pd", "1b", 0.6885, 0.5, 0.1026], ["Cu", "1a", 0.9198, 0, 0.6279], ["Cu", "1b", 0.1696, 0.5, 0.7402], ["As", "1a", 0.2889, 0, 0.5671], ["As", "1a", 0.7833, 0, 0.3157], ["As", "1b", 0.2927, 0.5, 0.0366], ["As", "1b", 0.7875, 0.5, 0.7901]], "relaxed_in": "r²SCAN", "starting_structure": "a calculated one from the Open Quantum Materials Database"}, "ground_state": {"method": "r²SCAN", "program": "our DFT code", "energy_above_hull_meV_per_atom": 73, "magnetic_order": "none"}, "notes_on_the_results": {"notes": ["Part of Hf 5d lies far down, among the s bands, which pull its lower mark down to −8.4 eV, so that isn't given as a value.", "Within 1.5 eV of the Fermi level the density of states, per eV and atom and averaged over about 0.1 eV, is highest (0.73) at −1.30 eV. Within 1.5 eV of the Fermi level it is lowest (0.10) at −0.60 eV."]}, "run_times": {"this_property": ["Our DFT code, r²SCAN single point with density of states (11 atoms, 270 k-points, 1,530-point k-mesh for the density of states): 2.6 min on 16 vCPUs (Intel Xeon)."]}}